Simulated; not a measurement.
{"material": "amorphous Ga₀.₇Zr₀.₃O₁.₆₅ on Ge", "family": "amorphous insulators on silicon, germanium and other cubic channels", "design": {"channel": "Ge", "host": "Ga", "guest": "Zr", "share": 0.3, "nitrogen": 0}, "what": "one cell of amorphous Ga₀.₇Zr₀.₃O₁.₆₅", "formula": "Ga30Zr13O71", "method": "Quenched from the melt with the learned potential PET-MAD, which also gave the vibrations, and relaxed with its cell in r²SCAN (our DFT code). The gap with vibrations is from one snapshot, so its difference from the gap at rest is noisy. A gap is at Γ. It passes over one filled level for every 20 anions, and up to as many empty ones that are spread over fewer than ten atoms. The optical permittivity is from r²SCAN in VASP.", "check_against_measurements": {"summary": "This method failed its check, against internal photoemission from one group on 12 channels and photoemission from seven groups on silicon. Between channels, a change in the insulator's conduction edge over the channel's valence edge was 0.68 eV off (root mean square), where 0.5 was allowed and predicting no change gives 0.70. A change of insulator was 0.69 eV off for electrons, against 0.64, and 0.87 for holes, against 0.92. Without silica, both were about twice as far off as predicting no change. Against internal photoemission, the conduction edges of insulators other than silica lay 0.5 eV too low on silicon, on average, and 0.5 eV too high on germanium. Barriers for holes were 0.7 eV too high on average, and Al₂O₃'s and HfO₂'s on silicon 0.9 to 2.3 eV too high. Nine of the alloy channels weren't compared, SiGe among them. The channel's gap, which the barrier for electrons subtracts, is unchecked, as are the density, the permittivity and the bonds.", "properties": {}}, "caveats": ["By our own rule, a cell is partly crystallised if its cations' strongest Bragg peak is over half a perfect crystal's. Glassy ones have 0.15 to 0.4 of it, and some lie between.", "The hybrid's gaps of these glasses can miss those of real films by about 2 eV either way. Silica's is 9.9 eV against a measured 8.9 (Afanas'ev and Stesmans, 2000)."], "quench_ps": 14.7, "partly_crystallised": false, "density_g_cm3": 5.359, "optical_permittivity_zz": 3.921, "gap_ev": {"r2scan": 3.48, "hse06": 4.591, "dielectric_dependent_pbe0": 5.384, "dielectric_dependent_pbe0_with_vibrations": 5.099}, "cations": {"Ga": {"anions_around": 4.7, "median_bond_angstrom": 1.901}, "Zr": {"anions_around": 6.769, "median_bond_angstrom": 2.133}}, "largest_force_left_ev_angstrom": 0.041, "structure_from_learned_potential": {"lattice_angstrom": [[11.129, 0.0, 0.0], [0.0, 11.129, 0.0], [0.0, 0.0, 11.129]], "sites_fractional": [["O", 0.1446, 0.583, 0.8335], ["Ga", 0.2111, 0.9633, 0.8611], ["O", 0.8227, 0.817, 0.8756], ["O", 0.5362, 0.142, 0.8953], ["Ga", 0.1342, 0.9372, 0.3921], ["O", 0.545, 0.5334, 0.6324], ["Zr", 0.4249, 0.9293, 0.2848], ["Zr", 0.6211, 0.8809, 0.5642], ["Ga", 0.2908, 0.5634, 0.7585], ["O", 0.2968, 0.6369, 0.0596], ["O", 0.4888, 0.7919, 0.4656], ["Ga", 0.542, 0.684, 0.3496], ["O", 0.9619, 0.7301, 0.6979], ["Zr", 0.1235, 0.2513, 0.9932], ["O", 0.0146, 0.9654, 0.105], ["Zr", 0.9518, 0.1214, 0.1921], ["Ga", 0.8202, 0.6266, 0.4849], ["Ga", 0.7506, 0.8195, 0.2508], ["O", 0.2475, 0.1459, 0.4495], ["Zr", 0.8933, 0.9734, 0.9584], ["O", 0.0413, 0.9406, 0.8287], ["O", 0.7804, 0.0561, 0.1], ["O", 0.0162, 0.6949, 0.0529], ["O", 0.3835, 0.2854, 0.9963], ["O", 0.4216, 0.9122, 0.0989], ["Zr", 0.4004, 0.0933, 0.0321], ["O", 0.401, 0.7436, 0.2538], ["O", 0.0323, 0.4535, 0.6396], ["Zr", 0.8908, 0.0507, 0.4924], ["O", 0.389, 0.9714, 0.8797], ["O", 0.0738, 0.3113, 0.8422], ["Ga", 0.4807, 0.0434, 0.7587], ["O", 0.6336, 0.5018, 0.8332], ["O", 0.4625, 0.9146, 0.6479], ["O", 0.9697, 0.1584, 0.0086], ["O", 0.0818, 0.2583, 0.192], ["O", 0.9324, 0.2448, 0.4434], ["Ga", 0.5447, 0.6425, 0.7754], ["Zr", 0.1439, 0.5393, 0.5093], ["O", 0.343, 0.3386, 0.2573], ["O", 0.6367, 0.6924, 0.2136], ["Ga", 0.8093, 0.7829, 0.7157], ["Ga", 0.6924, 0.4482, 0.6702], ["O", 0.8127, 0.2315, 0.2322], ["Ga", 0.999, 0.8174, 0.1683], ["Ga", 0.9721, 0.5971, 0.3036], ["Zr", 0.565, 0.2092, 0.5397], ["O", 0.4325, 0.3154, 0.4802], ["O", 0.0342, 0.9283, 0.5279], ["O", 0.4958, 0.4845, 0.1103], ["O", 0.4972, 0.093, 0.3934], ["Ga", 0.8542, 0.6896, 0.987], ["O", 0.8366, 0.5079, 0.3501], ["O", 0.8003, 0.5751, 0.6382], ["Ga", 0.7476, 0.1799, 0.7393], ["Ga", 0.6814, 0.1513, 0.0018], ["O", 0.3909, 0.6934, 0.731], ["O", 0.8243, 0.8272, 0.0916], ["O", 0.2193, 0.0992, 0.9636], ["Ga", 0.0993, 0.2286, 0.4462], ["Ga", 0.9902, 0.572, 0.7461], ["O", 0.603, 0.2866, 0.7195], ["Ga", 0.4974, 0.4058, 0.2608], ["Ga", 0.2485, 0.6907, 0.2835], ["O", 0.4968, 0.5274, 0.3771], ["O", 0.3394, 0.0835, 0.2175], ["O", 0.0474, 0.0746, 0.356], ["O", 0.1908, 0.419, 0.068], ["O", 0.3882, 0.4763, 0.8646], ["O", 0.9027, 0.743, 0.2819], ["Zr", 0.5184, 0.3343, 0.8781], ["O", 0.7702, 0.0851, 0.8721], ["Ga", 0.2523, 0.1207, 0.6173], ["Ga", 0.365, 0.1951, 0.3459], ["O", 0.6886, 0.3578, 0.5282], ["O", 0.6788, 0.3194, 0.9747], ["O", 0.6128, 0.2992, 0.3054], ["O", 0.8346, 0.9908, 0.3168], ["O", 0.8037, 0.9094, 0.5949], ["Ga", 0.0724, 0.8564, 0.6757], ["O", 0.2898, 0.4817, 0.6147], ["Ga", 0.3433, 0.4691, 0.0287], ["Ga", 0.3867, 0.7866, 0.9969], ["O", 0.1382, 0.819, 0.2688], ["Ga", 0.5977, 0.6157, 0.0731], ["O", 0.1425, 0.3855, 0.405], ["Ga", 0.7777, 0.4463, 0.9115], ["O", 0.7199, 0.1385, 0.4509], ["O", 0.6264, 0.065, 0.6587], ["O", 0.8999, 0.5578, 0.8811], ["O", 0.5237, 0.7008, 0.9475], ["Ga", 0.9885, 0.2927, 0.7031], ["O", 0.1299, 0.563, 0.2626], ["O", 0.707, 0.7371, 0.4344], ["Ga", 0.4352, 0.474, 0.5272], ["O", 0.8861, 0.1546, 0.6535], ["O", 0.9909, 0.6309, 0.4685], ["O", 0.4008, 0.1626, 0.6706], ["O", 0.2785, 0.6482, 0.4429], ["Zr", 0.3322, 0.8034, 0.5789], ["O", 0.1114, 0.2091, 0.6153], ["O", 0.2924, 0.9105, 0.4262], ["Ga", 0.1563, 0.6694, 0.9734], ["O", 0.6131, 0.9208, 0.2864], ["O", 0.5613, 0.1314, 0.1242], ["Ga", 0.1783, 0.3908, 0.2355], ["O", 0.1765, 0.7275, 0.6304], ["O", 0.2326, 0.8133, 0.9335], ["O", 0.2268, 0.9622, 0.6817], ["Zr", 0.6728, 0.1007, 0.2687], ["O", 0.8217, 0.348, 0.7674], ["O", 0.7511, 0.5653, 0.04], ["Zr", 0.7885, 0.3337, 0.3803], ["O", 0.6438, 0.763, 0.7025]]}, "structure_after_r2scan": {"lattice_angstrom": [[11.339, 0.051, 0.0], [0.051, 10.784, -0.037], [0.0, -0.037, 11.185]], "sites_fractional": [["O", 0.1562, 0.5846, 0.8441], ["Ga", 0.2059, 0.9615, 0.8639], ["O", 0.826, 0.8085, 0.8683], ["O", 0.5348, 0.1418, 0.8945], ["Ga", 0.1365, 0.9284, 0.3946], ["O", 0.5267, 0.5397, 0.6323], ["Zr", 0.4242, 0.9353, 0.2856], ["Zr", 0.6231, 0.8835, 0.5674], ["Ga", 0.2971, 0.5635, 0.7637], ["O", 0.2881, 0.6238, 0.0949], ["O", 0.4923, 0.7839, 0.4789], ["Ga", 0.5534, 0.6915, 0.3482], ["O", 0.9713, 0.7201, 0.7031], ["Zr", 0.1098, 0.2493, 0.9903], ["O", 0.0124, 0.9615, 0.105], ["Zr", 0.947, 0.1192, 0.1932], ["Ga", 0.8219, 0.6347, 0.4786], ["Ga", 0.7563, 0.8242, 0.2449], ["O", 0.2465, 0.1475, 0.4526], ["Zr", 0.8884, 0.9665, 0.9584], ["O", 0.0438, 0.9351, 0.8313], ["O", 0.776, 0.0544, 0.0997], ["O", 0.0195, 0.6936, 0.0489], ["O", 0.3968, 0.291, 0.0017], ["O", 0.4258, 0.9186, 0.1013], ["Zr", 0.4002, 0.1017, 0.0375], ["O", 0.4101, 0.7475, 0.2647], ["O", 0.0308, 0.4527, 0.6417], ["Zr", 0.8885, 0.0415, 0.4923], ["O", 0.3906, 0.9689, 0.8803], ["O", 0.0601, 0.3115, 0.8402], ["Ga", 0.4809, 0.0507, 0.7593], ["O", 0.6346, 0.5096, 0.8255], ["O", 0.4618, 0.9243, 0.648], ["O", 0.9605, 0.1554, 0.01], ["O", 0.073, 0.2572, 0.19], ["O", 0.9293, 0.2411, 0.4451], ["Ga", 0.5397, 0.6518, 0.7747], ["Zr", 0.1419, 0.5412, 0.5158], ["O", 0.3426, 0.3532, 0.2581], ["O", 0.6445, 0.6949, 0.2102], ["Ga", 0.8112, 0.7607, 0.7107], ["Ga", 0.6778, 0.4604, 0.663], ["O", 0.8095, 0.2347, 0.2325], ["Ga", 0.0121, 0.8112, 0.171], ["Ga", 0.9728, 0.5909, 0.3052], ["Zr", 0.5632, 0.2162, 0.5353], ["O", 0.4279, 0.3237, 0.4786], ["O", 0.0352, 0.9233, 0.5288], ["O", 0.5014, 0.4874, 0.1114], ["O", 0.4912, 0.0938, 0.398], ["Ga", 0.8578, 0.6852, 0.9865], ["O", 0.8357, 0.508, 0.3517], ["O", 0.7859, 0.5924, 0.632], ["Ga", 0.7459, 0.1793, 0.7363], ["Ga", 0.6791, 0.1489, 0.9992], ["O", 0.3849, 0.7063, 0.7422], ["O", 0.822, 0.8261, 0.0847], ["O", 0.2214, 0.1041, 0.9608], ["Ga", 0.0951, 0.2229, 0.4467], ["Ga", 0.0106, 0.5648, 0.7641], ["O", 0.5986, 0.2914, 0.7156], ["Ga", 0.5019, 0.4098, 0.2611], ["Ga", 0.2627, 0.6718, 0.2654], ["O", 0.5198, 0.5291, 0.378], ["O", 0.3391, 0.096, 0.2187], ["O", 0.0466, 0.0674, 0.3546], ["O", 0.1928, 0.405, 0.0641], ["O", 0.3915, 0.4848, 0.8758], ["O", 0.9066, 0.7416, 0.2753], ["Zr", 0.5208, 0.3408, 0.8743], ["O", 0.7679, 0.0822, 0.8702], ["Ga", 0.2515, 0.1257, 0.6204], ["Ga", 0.3623, 0.2065, 0.3537], ["O", 0.6854, 0.3636, 0.5271], ["O", 0.6773, 0.3206, 0.9684], ["O", 0.6094, 0.2934, 0.3125], ["O", 0.8323, 0.986, 0.3127], ["O", 0.8061, 0.898, 0.5926], ["Ga", 0.0742, 0.8504, 0.6754], ["O", 0.2841, 0.4821, 0.622], ["Ga", 0.3463, 0.4599, 0.0407], ["Ga", 0.4025, 0.8182, 0.9705], ["O", 0.1479, 0.8081, 0.2698], ["Ga", 0.5996, 0.6207, 0.0714], ["O", 0.1366, 0.3826, 0.4055], ["Ga", 0.7762, 0.4447, 0.9031], ["O", 0.7171, 0.1342, 0.4505], ["O", 0.6263, 0.0688, 0.6567], ["O", 0.9057, 0.5482, 0.8838], ["O", 0.5246, 0.7077, 0.9461], ["Ga", 0.9812, 0.2885, 0.6992], ["O", 0.1202, 0.5565, 0.2534], ["O", 0.7085, 0.7464, 0.4279], ["Ga", 0.4184, 0.4944, 0.5122], ["O", 0.8825, 0.1466, 0.6515], ["O", 0.9893, 0.6321, 0.4675], ["O", 0.3949, 0.1716, 0.6776], ["O", 0.2915, 0.6045, 0.4242], ["Zr", 0.3389, 0.8102, 0.5819], ["O", 0.1051, 0.2025, 0.6152], ["O", 0.293, 0.9073, 0.4287], ["Ga", 0.1666, 0.6653, 0.9901], ["O", 0.6089, 0.9221, 0.2846], ["O", 0.5619, 0.1354, 0.1225], ["Ga", 0.1729, 0.3882, 0.2349], ["O", 0.1813, 0.7234, 0.6123], ["O", 0.2398, 0.8117, 0.9461], ["O", 0.2273, 0.96, 0.6862], ["Zr", 0.6699, 0.1018, 0.266], ["O", 0.8167, 0.3473, 0.7596], ["O", 0.748, 0.5645, 0.0312], ["Zr", 0.7873, 0.3316, 0.3834], ["O", 0.6405, 0.772, 0.7088]]}, "run_times": ["r²SCAN and HSE06 on the channel's crystal in our DFT code (8 atoms): 44 s on 16 vCPUs (Intel Xeon).", "melt, quench and vibrations of the glass with PET-MAD, 6 runs (114 atoms): 2,698 to 2,878 s each on 4 vCPUs (AMD EPYC).", "r²SCAN relaxation of the glass in our DFT code, 6 runs (114 atoms): 90 to 799 s each on 16 vCPUs (AMD EPYC, Intel Xeon).", "levels of the glass in our DFT code, once with HSE06 and twice with dielectric-dependent PBE0, 6 runs (114 atoms): 331 to 737 s each on 16 vCPUs (AMD EPYC, Intel Xeon).", "melt and quench of the insulator on the channel with PET-MAD, 10 runs (247 atoms): 568 to 1,208 s each on 16 vCPUs (AMD EPYC, Intel Xeon).", "r²SCAN relaxation of the stack in our DFT code, 10 runs (247 atoms): 283 to 828 s each on 16 vCPUs (Intel Xeon)."]}